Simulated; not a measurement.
{"material": "amorphous SiO₂/largely crystalline HfO₂ with an oxide layer of 75% Gd and 25% Li", "family": "dipole layers between amorphous silica and largely crystalline hafnia", "design": {"dopant": "Gd", "codopant": "Li", "share": 25}, "added_cations_1e14_per_cm2": {"Gd": 5.44, "Li": 1.81}, "method": "Learned potentials made this structure. NEP89 quenched the two films, and PET-MAD relaxed them, and then, with every mass set to 25 u, melted the middle of the stack at 5000 K, held it at 3200 K for 4.5 ps, cooled it to 1400 K in 9 ps and then to 100 K, and relaxed it. r²SCAN in VASP at 420 eV (PAW, Γ point, dipole correction) then relaxed it for up to 12 steps, towards 0.12 eV/Å. Atoms tagged 0 stayed where the potentials put them, and those tagged 2 moved as one body. A threshold shift is the vacuum step of a blank, which is the same stack with a layer of HfO₂, less this stack's. The learned potential is poor for open 4f shells, so it melted Y in place of Gd, and only the DFT relaxation tells the two apart. There Gd is trivalent, with its 4f electrons held in the core, so their levels are left out of the gap. Our DFT code has no PAW file of Eu, Gd or Yb with 4f in the core, so VASP calculated these cells. The undoped ones are our DFT code's.", "check_against_measurements": "This method missed its check: for six elements, differences between mean shifts were 0.32 V off, where 0.25 was allowed and predicting no change gives 0.44. That supports a large change's direction, and not its size. The other quantities are unchecked. Measured with Gd alone, in other stacks: about −0.35 V from a cap of unknown dose, though +0.11 V without the gate's silicon overlayer (Caraveo-Frescas et al., Applied Physics Letters, 2012). No measured shift was compared for Li.", "limits": "There is no silicon channel, gate metal or fixed charge, and the layer was put at the interface by hand. The potentials have no explicit long-range electrostatics. PET-MAD's energies favour large dipoles more than r²SCAN's do, so it probably exaggerates differences between layers. The slab's free faces can set its gap. The melt's height is fixed by an assumed volume for each oxide, which the added thickness mostly repeats.", "note": "This is one small glass. Its step scatters from glass to glass by 0.6 to 1.2 V, depending on the layer, so only the mean of many is a prediction. A state's shares are of its weight inside VASP's PAW spheres, and another division would give other shares.", "zero_of_the_shifts": "The blank only adds HfO₂ to HfO₂, which should shift nothing, yet its vacuum step lies 0.26 ± 0.05 V from that of the stack with no layer, for an unknown cause. So the zero of these shifts is unsure by about that much, and those from the blank were mostly more negative than the measured ones.", "threshold_shift_of_all_cells_V": {"mean": -0.629, "standard_error": 0.085, "cells": 126, "mean_from_the_stack_with_no_layer": -0.366}, "r2SCAN": {"vacuum_step_hafnia_less_silica_eV": -0.499, "slab_gap_eV": 4.442, "highest_filled_state_shares": {"O": 0.94, "Si": 0.0, "Hf": 0.05, "Li": 0.0, "Gd": 0.0}, "lowest_empty_state_shares": {"O": 0.23, "Si": 0.05, "Hf": 0.52, "Li": 0.0, "Gd": 0.2}, "threshold_shift_V": -0.268, "largest_force_left_eV_per_angstrom": 0.067, "dopants": {"Gd": {"effective_coordination_number": 4.98, "oxygen_bond_angstrom": 2.273, "share_of_its_oxygens_on_Si": 0.44, "share_of_its_oxygens_on_Hf": 0.64}, "Li": {"effective_coordination_number": 3.8, "oxygen_bond_angstrom": 1.957, "share_of_its_oxygens_on_Si": 0.29, "share_of_its_oxygens_on_Hf": 0.71}}, "Si_O_Si_bridges": 42, "oxygens_on_one_Si": 12, "O_O_bonds": 0}, "structure_from_the_learned_potentials": {"cell_angstrom": [10.5, 10.5, 29.0], "elements": "O Si Si O O Si Si O O Si O O O O O O Si Si O O O O O Si O O O O O Si O O Si Si Si O O O O O Si O Si O O Si O Si O O O O O O Si Si Si O Si O Si O O O O O Si Si Si O O O O O Hf O O O O O Hf O Hf O Hf O O O O Hf O O O O O Hf O Hf Hf O Hf O O Hf Hf O O O O Hf O O Hf O O Hf Hf O Hf Hf O Hf Hf O O O Hf O O O O Hf O Hf O O Hf Hf O O O O O O O Li Gd O Gd O Gd O Gd Gd Li O O O O O O Gd", "tags": "100010010110110111110011000011111010011100101100100110011100101100100111222212212121221211222221122221211212112212211212111111212112211222111111111111111111111111", "positions_angstrom": [[4.485, 10.313, 9.983], [0.858, 0.258, 6.605], [0.683, 7.931, 6.257], [0.767, 7.976, 7.887], [7.19, 2.636, 12.868], [5.648, 7.048, 6.511], [1.409, 3.101, 6.67], [4.6, 5.92, 12.746], [6.904, 7.275, 5.459], [3.023, 0.033, 10.586], [4.86, 9.948, 14.12], [8.52, 2.298, 8.132], [4.744, 2.473, 13.78], [6.356, 0.029, 11.924], [2.857, 6.079, 7.977], [3.542, 8.534, 16.539], [0.353, 7.581, 11.067], [6.339, 2.607, 14.24], [9.352, 7.002, 11.523], [2.182, 9.269, 10.005], [10.346, 3.455, 6.412], [1.143, 9.414, 5.723], [3.321, 1.23, 15.895], [5.932, 9.415, 13.036], [4.306, 6.373, 5.855], [8.108, 4.556, 6.911], [7.948, 8.412, 7.544], [8.141, 2.042, 5.659], [6.689, 6.626, 11.134], [7.574, 2.535, 9.415], [9.808, 2.775, 12.964], [1.406, 6.574, 10.289], [5.131, 6.79, 11.532], [8.178, 8.204, 5.923], [6.0, 0.106, 10.356], [1.36, 10.481, 8.128], [1.685, 6.778, 5.729], [2.688, 1.57, 10.181], [6.735, 9.393, 9.57], [0.905, 8.103, 12.492], [8.206, 0.493, 6.213], [6.148, 6.028, 7.66], [8.493, 3.14, 12.105], [6.993, 0.261, 7.308], [8.356, 4.715, 11.764], [0.938, 5.531, 14.563], [1.627, 2.932, 8.257], [8.802, 3.104, 6.736], [10.28, 8.788, 10.076], [5.395, 8.51, 7.241], [6.852, 3.969, 9.162], [7.251, 8.907, 13.818], [4.105, 6.693, 10.265], [9.749, 0.4, 6.727], [2.838, 5.842, 6.383], [2.035, 3.001, 9.829], [8.178, 6.044, 10.886], [8.574, 2.414, 10.668], [6.639, 9.308, 7.976], [1.596, 1.596, 6.037], [0.833, 3.24, 12.624], [2.412, 4.269, 6.097], [5.022, 8.307, 12.193], [6.374, 1.519, 9.707], [9.667, 7.594, 5.733], [8.064, 9.692, 5.218], [2.801, 5.948, 9.613], [0.899, 9.18, 8.978], [7.376, 5.182, 8.228], [8.386, 5.953, 9.269], [8.321, 8.362, 19.55], [2.932, 4.361, 9.967], [4.504, 6.574, 21.971], [4.173, 8.323, 23.782], [3.025, 10.074, 23.356], [6.982, 4.824, 23.735], [0.403, 6.72, 18.015], [9.426, 8.327, 23.779], [7.025, 10.077, 21.776], [0.874, 1.272, 19.926], [0.361, 1.324, 22.249], [0.71, 4.472, 15.77], [5.618, 4.823, 22.257], [8.606, 10.339, 17.855], [3.028, 3.074, 23.353], [1.73, 4.829, 23.732], [2.951, 5.119, 19.423], [7.031, 6.568, 21.774], [6.903, 1.482, 15.247], [7.223, 10.162, 19.605], [4.501, 3.074, 21.963], [4.499, 10.077, 21.971], [9.752, 6.578, 21.966], [1.729, 1.324, 23.722], [9.426, 4.829, 23.782], [1.84, 9.838, 19.692], [5.824, 8.408, 20.086], [8.281, 6.574, 23.359], [5.616, 1.326, 22.26], [9.424, 1.32, 23.777], [8.279, 3.075, 23.364], [0.805, 9.496, 17.982], [1.776, 3.078, 21.769], [1.843, 3.322, 19.737], [4.588, 4.58, 18.319], [7.031, 3.075, 21.778], [3.305, 2.786, 18.532], [9.752, 3.078, 21.974], [0.519, 8.327, 20.205], [9.894, 1.442, 18.239], [9.745, 10.074, 21.961], [6.984, 8.324, 23.728], [1.564, 6.602, 19.653], [1.776, 10.071, 21.769], [1.78, 6.574, 21.769], [7.266, 3.056, 19.607], [7.112, 6.579, 19.475], [4.17, 1.329, 23.781], [2.241, 10.13, 16.584], [3.028, 6.573, 23.357], [0.538, 4.883, 20.194], [3.319, 0.96, 13.903], [4.551, 8.459, 18.272], [10.136, 6.464, 14.62], [0.731, 1.153, 16.703], [8.491, 1.372, 19.862], [0.366, 4.828, 22.254], [5.959, 3.132, 18.076], [1.732, 8.326, 23.726], [0.592, 3.271, 18.212], [3.328, 10.377, 18.45], [8.279, 10.073, 23.358], [6.982, 1.328, 23.737], [9.52, 8.294, 17.861], [8.266, 4.849, 19.507], [4.172, 4.82, 23.776], [0.365, 8.328, 22.251], [5.614, 8.325, 22.257], [9.121, 8.806, 15.886], [6.059, 9.795, 17.85], [5.798, 4.784, 20.117], [5.907, 1.267, 20.102], [5.418, 6.55, 18.163], [2.01, 9.868, 14.582], [3.016, 10.365, 12.182], [7.042, 2.965, 16.586], [9.604, 4.92, 17.666], [8.581, 2.86, 17.701], [7.244, 10.022, 16.009], [0.909, 3.176, 10.989], [9.445, 8.199, 13.855], [3.005, 8.066, 19.539], [2.055, 2.941, 16.564], [4.311, 4.696, 14.461], [4.653, 1.417, 18.605], [6.337, 4.033, 15.005], [3.734, 4.505, 16.495], [1.935, 2.377, 13.449], [8.229, 6.693, 17.671], [2.388, 6.303, 14.558], [1.013, 4.771, 13.093], [2.914, 8.214, 13.587]]}, "structure_after_r2SCAN": {"cell_angstrom": [10.5, 10.5, 29.0], "elements": "O Si Si O O Si Si O O Si O O O O O O Si Si O O O O O Si O O O O O Si O O Si Si Si O O O O O Si O Si O O Si O Si O O O O O O Si Si Si O Si O Si O O O O O Si Si Si O O O O O Hf O O O O O Hf O Hf O Hf O O O O Hf O O O O O Hf O Hf Hf O Hf O O Hf Hf O O O O Hf O O Hf O O Hf Hf O Hf Hf O Hf Hf O O O Hf O O O O Hf O Hf O O Hf Hf O O O O O O O Li Gd O Gd O Gd O Gd Gd Li O O O O O O Gd", "tags": "100010010110110111110011000011111010011100101100100110011100101100100111222212212121221211222221122221211212112212211212111111212112211222111111111111111111111111", "positions_angstrom": [[4.453, 10.29, 9.934], [0.858, 0.258, 6.605], [0.683, 7.931, 6.257], [0.767, 7.976, 7.887], [7.091, 2.672, 12.834], [5.648, 7.048, 6.511], [1.409, 3.101, 6.67], [4.36, 6.034, 12.825], [6.904, 7.275, 5.459], [2.999, 0.03, 10.55], [4.678, 9.943, 14.135], [8.52, 2.298, 8.132], [4.586, 2.273, 13.559], [6.199, 0.102, 11.92], [2.857, 6.079, 7.977], [3.02, 8.549, 16.293], [0.301, 7.561, 11.073], [6.122, 2.555, 14.114], [9.276, 7.036, 11.484], [2.193, 9.248, 9.974], [10.346, 3.455, 6.412], [1.143, 9.414, 5.723], [2.883, 1.219, 15.823], [5.763, 9.464, 13.002], [4.306, 6.373, 5.855], [8.108, 4.556, 6.911], [7.948, 8.412, 7.544], [8.141, 2.042, 5.659], [6.58, 6.543, 11.232], [7.545, 2.523, 9.399], [9.736, 2.69, 12.934], [1.339, 6.558, 10.244], [5.015, 6.808, 11.586], [8.178, 8.204, 5.923], [5.95, 0.122, 10.332], [1.36, 10.481, 8.128], [1.685, 6.778, 5.729], [2.706, 1.573, 10.13], [6.734, 9.415, 9.573], [0.896, 8.064, 12.473], [8.206, 0.493, 6.213], [6.148, 6.028, 7.66], [8.419, 3.12, 12.089], [6.993, 0.261, 7.308], [8.348, 4.691, 11.735], [0.519, 5.596, 14.433], [1.627, 2.932, 8.257], [8.802, 3.104, 6.736], [10.28, 8.809, 10.079], [5.395, 8.51, 7.241], [6.852, 3.969, 9.162], [7.096, 8.967, 13.755], [4.058, 6.673, 10.272], [9.749, 0.4, 6.727], [2.838, 5.842, 6.383], [2.024, 2.99, 9.826], [8.101, 6.057, 10.923], [8.516, 2.363, 10.668], [6.639, 9.308, 7.976], [1.596, 1.596, 6.037], [0.708, 3.302, 12.59], [2.412, 4.269, 6.097], [4.914, 8.35, 12.154], [6.326, 1.523, 9.658], [9.667, 7.594, 5.733], [8.064, 9.692, 5.218], [2.753, 5.95, 9.615], [0.899, 9.18, 8.978], [7.376, 5.182, 8.228], [8.315, 5.982, 9.297], [7.688, 8.374, 19.504], [2.889, 4.363, 9.991], [3.86, 6.594, 21.781], [3.53, 8.344, 23.592], [2.382, 10.094, 23.166], [6.339, 4.844, 23.546], [-0.172, 6.71, 17.87], [8.784, 8.347, 23.589], [6.382, 10.098, 21.586], [0.275, 1.287, 19.738], [-0.282, 1.344, 22.06], [0.127, 4.498, 15.56], [4.975, 4.844, 22.067], [8.09, 10.318, 17.829], [2.385, 3.094, 23.164], [1.087, 4.85, 23.542], [2.32, 5.136, 19.18], [6.388, 6.588, 21.584], [6.659, 1.448, 15.152], [6.632, 10.192, 19.474], [3.858, 3.094, 21.773], [3.856, 10.097, 21.781], [9.109, 6.598, 21.776], [1.086, 1.344, 23.532], [8.783, 4.85, 23.592], [1.283, 9.836, 19.523], [5.17, 8.422, 19.912], [7.638, 6.595, 23.169], [4.973, 1.346, 22.071], [8.781, 1.34, 23.588], [7.636, 3.095, 23.174], [0.311, 9.488, 17.821], [1.132, 3.098, 21.58], [1.222, 3.347, 19.555], [3.999, 4.573, 18.161], [6.388, 3.095, 21.588], [2.713, 2.808, 18.396], [9.108, 3.098, 21.784], [-0.116, 8.353, 19.986], [9.315, 1.483, 18.118], [9.102, 10.094, 21.771], [6.342, 8.344, 23.538], [0.976, 6.598, 19.497], [1.132, 10.092, 21.579], [1.137, 6.594, 21.579], [6.662, 3.081, 19.452], [6.492, 6.62, 19.316], [3.527, 1.349, 23.592], [1.689, 10.176, 16.446], [2.385, 6.593, 23.167], [-0.07, 4.898, 20.022], [3.097, 0.929, 13.87], [3.978, 8.474, 18.122], [9.808, 6.638, 14.449], [0.182, 1.143, 16.561], [7.897, 1.42, 19.724], [-0.277, 4.848, 22.065], [5.361, 3.122, 17.935], [1.089, 8.346, 23.536], [-0.005, 3.294, 18.021], [2.774, 10.363, 18.287], [7.636, 10.094, 23.168], [6.339, 1.349, 23.547], [9.02, 8.318, 17.902], [7.626, 4.894, 19.305], [3.529, 4.84, 23.587], [-0.278, 8.348, 22.061], [4.971, 8.346, 22.068], [8.83, 8.867, 15.896], [5.502, 9.785, 17.722], [5.169, 4.8, 19.942], [5.301, 1.277, 19.933], [4.81, 6.572, 17.999], [1.578, 9.907, 14.434], [2.909, 10.434, 12.144], [6.462, 2.91, 16.492], [8.967, 4.962, 17.431], [7.986, 2.862, 17.581], [6.824, 9.941, 15.929], [0.883, 3.115, 10.98], [9.394, 8.546, 13.857], [2.397, 8.067, 19.342], [1.5, 2.967, 16.368], [3.832, 4.466, 14.225], [4.077, 1.434, 18.39], [5.924, 3.962, 14.882], [3.298, 4.424, 16.296], [1.891, 2.637, 13.526], [7.64, 6.819, 17.551], [2.028, 6.212, 14.563], [0.672, 4.868, 12.941], [2.783, 8.123, 13.845]]}, "run_times": ["melt and quench of 2 cells with the learned potential PET-MAD, 64 runs (162 atoms): 2,185 to 7,418 s each on 4 vCPUs (AMD EPYC, Intel Xeon).", "r²SCAN relaxation in VASP, 126 runs (162 atoms): 1,263 to 5,955 s each on 16 vCPUs (AMD EPYC, Intel Xeon).", "HSE06 single point in VASP, 4 runs (162 atoms): 1,555 to 2,656 s each on 16 vCPUs (AMD EPYC)."]}